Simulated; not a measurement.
{"series": "X• + HCl → X–Cl + H (X is the site's own atom), at the dangling bond that H109 leaves in a stack of SiO₂ on relaxed Si₀.₇₅Ge₀.₂₅(001), and in stacks of the same bonding, by the channel's share of Ge", "what_changes": "the channel's share of Ge", "about": "These values are gathered from the members' own records, and the series may have further members that aren't given here. A pair of members is compared in the methods that have both. The methods disagree on it if two put it in opposite orders, each by more than any stated margin, and it's otherwise too close to tell if one is within that margin. Signs are counted likewise. A percentage is null where the mean size is within the margin. Agreement between methods doesn't show that they're right.", "quantities": [{"quantity": "the barrier from the start, in eV", "methods_and_checks": [{"for": ["50%: a dangling bond on Ge, backed by two Si and one Ge, with Si₀.₅Ge₀.₅"], "about": "Plane-wave PAW DFT, with waves that fade out about a cutoff of 510 eV and end at 561, the one k-point (¼, ¼, ¼) and 0.01 eV of Gaussian smearing. A learned potential proposed each route, and r²SCAN and HSE06 each relaxed its ends and its elastic band, unless a member's note says otherwise. The other hybrids are single points on HSE06's path, and the other functionals on r²SCAN's. Each member has its own lowest route, so the partner atoms can differ, as well as what the series changes. A route has a start and an end. Each is this route's own local minimum, with the reactants or the products side by side, and their lowest form can lie well under it. A site alone was relaxed once from the clean stack's structure, with no search for lower forms. Against 10 measured activation energies of H₂'s reaction with dangling bonds and of the H's loss, with zero-point terms, HSE06 was 0.35 eV off on average (16% of their size). That missed our marks, but beat predicting no change between like cases. The others' mean misses were: HISS 0.36 eV (17%), r²SCAN 0.39 eV (18%). At the Si and Ge of a channel, its barriers counted from H₂ in the gas were on average 0.33 eV too low (21%), and its energies to free an H atom 0.48 eV too high (18%). Some of the measured barriers count from H₂ dissolved in the oxide, which could move that first error by 0.1 eV (6%) either way. Those are all in Si, SiGe, SiC or SiO₂, and no other material's, passivant's or step's energy was checked."}, {"for": ["75%: a dangling bond on Ge, backed by two Ge and one Si, with Si₀.₂₅Ge₀.₇₅"], "about": "Plane-wave PAW DFT, with waves that fade out about a cutoff of 510 eV and end at 561, the one k-point (¼, ¼, ¼) and 0.01 eV of Gaussian smearing. A learned potential proposed each route, and r²SCAN and HSE06 each relaxed its ends and its elastic band, unless a member's note says otherwise. The other hybrids are single points on HSE06's path, and the other functionals on r²SCAN's. Each member has its own lowest route, so the partner atoms can differ, as well as what the series changes. A route has a start and an end. Each is this route's own local minimum, with the reactants or the products side by side, and their lowest form can lie well under it. A site alone was relaxed once from the clean stack's structure, with no search for lower forms. Against 10 measured activation energies of H₂'s reaction with dangling bonds and of the H's loss, with zero-point terms, HSE06 was 0.35 eV off on average (16% of their size). That missed our marks, but beat predicting no change between like cases. The others' mean misses were: HISS 0.36 eV (17%), r²SCAN 0.39 eV (18%). At the Si and Ge of a channel, its barriers counted from H₂ in the gas were on average 0.33 eV too low (21%), and its energies to free an H atom 0.48 eV too high (18%). Some of the measured barriers count from H₂ dissolved in the oxide, which could move that first error by 0.1 eV (6%) either way. Those are all in Si, SiGe, SiC or SiO₂, and no other material's, passivant's or step's energy was checked. On SiO₂ on relaxed Si₀.₂₅Ge₀.₇₅(001): The alloy's order has two planes of pure Ge and two of half Ge in turn, which a trend with depth will follow."}], "members": [{"member": "50%: a dangling bond on Ge, backed by two Si and one Ge, with Si₀.₅Ge₀.₅", "note": "In HSE06 and r²SCAN the H that is given off ends bonded to Si7, and not as a free atom.", "r²SCAN": 0.5}, {"member": "75%: a dangling bond on Ge, backed by two Ge and one Si, with Si₀.₂₅Ge₀.₇₅", "note": "In HSE06 and r²SCAN the H that is given off ends bonded to Si15, and not as a free atom. In HSE06 the program warned that an end may lie above its minimum, which would make the barrier from it too low. In HSE06 the path passes a well of at least 0.73 eV, so it is more than one step, and only one of its tops was climbed. In HSE06 the path dips at least 0.73 eV under its start on that side of the top, so the barrier from that dip is higher. In r²SCAN the path from the start has to climb at least 0.61 eV out of a well past the top, which is more than its barrier. So no rate is given that way. In r²SCAN the path passes a well of at least 0.61 eV, so it is more than one step, and only one of its tops was climbed. In r²SCAN another route's start, with the reactants placed otherwise, lies 0.06 eV under this one's, so the barrier from there is that much higher.", "HSE06": 0.24, "HISS": 0.44, "LC-ωPBE": 0.7, "r²SCAN": 0.15, "r²SCAN+rVV10": 0.15, "RPBE": 0.1}]}, {"quantity": "the reverse barrier, in eV", "methods_and_checks": [{"for": ["50%: a dangling bond on Ge, backed by two Si and one Ge, with Si₀.₅Ge₀.₅"], "about": "Plane-wave PAW DFT, with waves that fade out about a cutoff of 510 eV and end at 561, the one k-point (¼, ¼, ¼) and 0.01 eV of Gaussian smearing. A learned potential proposed each route, and r²SCAN and HSE06 each relaxed its ends and its elastic band, unless a member's note says otherwise. The other hybrids are single points on HSE06's path, and the other functionals on r²SCAN's. Each member has its own lowest route, so the partner atoms can differ, as well as what the series changes. A route has a start and an end. Each is this route's own local minimum, with the reactants or the products side by side, and their lowest form can lie well under it. A site alone was relaxed once from the clean stack's structure, with no search for lower forms. Against 10 measured activation energies of H₂'s reaction with dangling bonds and of the H's loss, with zero-point terms, HSE06 was 0.35 eV off on average (16% of their size). That missed our marks, but beat predicting no change between like cases. The others' mean misses were: HISS 0.36 eV (17%), r²SCAN 0.39 eV (18%). At the Si and Ge of a channel, its barriers counted from H₂ in the gas were on average 0.33 eV too low (21%), and its energies to free an H atom 0.48 eV too high (18%). Some of the measured barriers count from H₂ dissolved in the oxide, which could move that first error by 0.1 eV (6%) either way. Those are all in Si, SiGe, SiC or SiO₂, and no other material's, passivant's or step's energy was checked."}, {"for": ["75%: a dangling bond on Ge, backed by two Ge and one Si, with Si₀.₂₅Ge₀.₇₅"], "about": "Plane-wave PAW DFT, with waves that fade out about a cutoff of 510 eV and end at 561, the one k-point (¼, ¼, ¼) and 0.01 eV of Gaussian smearing. A learned potential proposed each route, and r²SCAN and HSE06 each relaxed its ends and its elastic band, unless a member's note says otherwise. The other hybrids are single points on HSE06's path, and the other functionals on r²SCAN's. Each member has its own lowest route, so the partner atoms can differ, as well as what the series changes. A route has a start and an end. Each is this route's own local minimum, with the reactants or the products side by side, and their lowest form can lie well under it. A site alone was relaxed once from the clean stack's structure, with no search for lower forms. Against 10 measured activation energies of H₂'s reaction with dangling bonds and of the H's loss, with zero-point terms, HSE06 was 0.35 eV off on average (16% of their size). That missed our marks, but beat predicting no change between like cases. The others' mean misses were: HISS 0.36 eV (17%), r²SCAN 0.39 eV (18%). At the Si and Ge of a channel, its barriers counted from H₂ in the gas were on average 0.33 eV too low (21%), and its energies to free an H atom 0.48 eV too high (18%). Some of the measured barriers count from H₂ dissolved in the oxide, which could move that first error by 0.1 eV (6%) either way. Those are all in Si, SiGe, SiC or SiO₂, and no other material's, passivant's or step's energy was checked. On SiO₂ on relaxed Si₀.₂₅Ge₀.₇₅(001): The alloy's order has two planes of pure Ge and two of half Ge in turn, which a trend with depth will follow."}], "members": [{"member": "50%: a dangling bond on Ge, backed by two Si and one Ge, with Si₀.₅Ge₀.₅", "note": "In HSE06 and r²SCAN the H that is given off ends bonded to Si7, and not as a free atom.", "HSE06": 1.24, "LC-ωPBE": 1.69, "r²SCAN": 1.2, "r²SCAN+rVV10": 1.19, "RPBE": 1.09}, {"member": "75%: a dangling bond on Ge, backed by two Ge and one Si, with Si₀.₂₅Ge₀.₇₅", "note": "In HSE06 and r²SCAN the H that is given off ends bonded to Si15, and not as a free atom. In HSE06 the program warned that an end may lie above its minimum, which would make the barrier from it too low. In HSE06 the path passes a well of at least 0.73 eV, so it is more than one step, and only one of its tops was climbed. In HSE06 the path dips at least 0.73 eV under its start on that side of the top, so the barrier from that dip is higher. In r²SCAN the path from the start has to climb at least 0.61 eV out of a well past the top, which is more than its barrier. So no rate is given that way. In r²SCAN the path passes a well of at least 0.61 eV, so it is more than one step, and only one of its tops was climbed. In r²SCAN another route's start, with the reactants placed otherwise, lies 0.06 eV under this one's, so the barrier from there is that much higher.", "HSE06": 1.1, "HISS": 1.32, "LC-ωPBE": 1.61, "r²SCAN": 0.99, "r²SCAN+rVV10": 0.98, "RPBE": 0.98}]}, {"quantity": "the reaction energy, in eV", "methods_and_checks": [{"for": ["50%: a dangling bond on Ge, backed by two Si and one Ge, with Si₀.₅Ge₀.₅"], "about": "Plane-wave PAW DFT, with waves that fade out about a cutoff of 510 eV and end at 561, the one k-point (¼, ¼, ¼) and 0.01 eV of Gaussian smearing. A learned potential proposed each route, and r²SCAN and HSE06 each relaxed its ends and its elastic band, unless a member's note says otherwise. The other hybrids are single points on HSE06's path, and the other functionals on r²SCAN's. Each member has its own lowest route, so the partner atoms can differ, as well as what the series changes. A route has a start and an end. Each is this route's own local minimum, with the reactants or the products side by side, and their lowest form can lie well under it. A site alone was relaxed once from the clean stack's structure, with no search for lower forms. Against 10 measured activation energies of H₂'s reaction with dangling bonds and of the H's loss, with zero-point terms, HSE06 was 0.35 eV off on average (16% of their size). That missed our marks, but beat predicting no change between like cases. The others' mean misses were: HISS 0.36 eV (17%), r²SCAN 0.39 eV (18%). At the Si and Ge of a channel, its barriers counted from H₂ in the gas were on average 0.33 eV too low (21%), and its energies to free an H atom 0.48 eV too high (18%). Some of the measured barriers count from H₂ dissolved in the oxide, which could move that first error by 0.1 eV (6%) either way. Those are all in Si, SiGe, SiC or SiO₂, and no other material's, passivant's or step's energy was checked."}, {"for": ["75%: a dangling bond on Ge, backed by two Ge and one Si, with Si₀.₂₅Ge₀.₇₅"], "about": "Plane-wave PAW DFT, with waves that fade out about a cutoff of 510 eV and end at 561, the one k-point (¼, ¼, ¼) and 0.01 eV of Gaussian smearing. A learned potential proposed each route, and r²SCAN and HSE06 each relaxed its ends and its elastic band, unless a member's note says otherwise. The other hybrids are single points on HSE06's path, and the other functionals on r²SCAN's. Each member has its own lowest route, so the partner atoms can differ, as well as what the series changes. A route has a start and an end. Each is this route's own local minimum, with the reactants or the products side by side, and their lowest form can lie well under it. A site alone was relaxed once from the clean stack's structure, with no search for lower forms. Against 10 measured activation energies of H₂'s reaction with dangling bonds and of the H's loss, with zero-point terms, HSE06 was 0.35 eV off on average (16% of their size). That missed our marks, but beat predicting no change between like cases. The others' mean misses were: HISS 0.36 eV (17%), r²SCAN 0.39 eV (18%). At the Si and Ge of a channel, its barriers counted from H₂ in the gas were on average 0.33 eV too low (21%), and its energies to free an H atom 0.48 eV too high (18%). Some of the measured barriers count from H₂ dissolved in the oxide, which could move that first error by 0.1 eV (6%) either way. Those are all in Si, SiGe, SiC or SiO₂, and no other material's, passivant's or step's energy was checked. On SiO₂ on relaxed Si₀.₂₅Ge₀.₇₅(001): The alloy's order has two planes of pure Ge and two of half Ge in turn, which a trend with depth will follow."}], "members": [{"member": "50%: a dangling bond on Ge, backed by two Si and one Ge, with Si₀.₅Ge₀.₅", "note": "In HSE06 and r²SCAN the H that is given off ends bonded to Si7, and not as a free atom.", "LC-ωPBE": -0.58, "r²SCAN": -0.69, "r²SCAN+rVV10": -0.7, "RPBE": -0.73}, {"member": "75%: a dangling bond on Ge, backed by two Ge and one Si, with Si₀.₂₅Ge₀.₇₅", "note": "In HSE06 and r²SCAN the H that is given off ends bonded to Si15, and not as a free atom. In HSE06 the program warned that an end may lie above its minimum, which would make the barrier from it too low. In HSE06 the path passes a well of at least 0.73 eV, so it is more than one step, and only one of its tops was climbed. In HSE06 the path dips at least 0.73 eV under its start on that side of the top, so the barrier from that dip is higher. In r²SCAN the path from the start has to climb at least 0.61 eV out of a well past the top, which is more than its barrier. So no rate is given that way. In r²SCAN the path passes a well of at least 0.61 eV, so it is more than one step, and only one of its tops was climbed. In r²SCAN another route's start, with the reactants placed otherwise, lies 0.06 eV under this one's, so the barrier from there is that much higher.", "HSE06": -0.86, "HISS": -0.88, "LC-ωPBE": -0.91, "r²SCAN": -0.84, "r²SCAN+rVV10": -0.83, "RPBE": -0.89}]}, {"quantity": "the top's height over the separated reactants, with the site neutral, any molecule in the gas and any carrier at the band edge of the material that each member names, in eV", "methods_and_checks": [{"for": ["50%: a dangling bond on Ge, backed by two Si and one Ge, with Si₀.₅Ge₀.₅"], "about": "Plane-wave PAW DFT, with waves that fade out about a cutoff of 510 eV and end at 561, the one k-point (¼, ¼, ¼) and 0.01 eV of Gaussian smearing. A learned potential proposed each route, and r²SCAN and HSE06 each relaxed its ends and its elastic band, unless a member's note says otherwise. The other hybrids are single points on HSE06's path, and the other functionals on r²SCAN's. Each member has its own lowest route, so the partner atoms can differ, as well as what the series changes. A route has a start and an end. Each is this route's own local minimum, with the reactants or the products side by side, and their lowest form can lie well under it. A site alone was relaxed once from the clean stack's structure, with no search for lower forms. Against 10 measured activation energies of H₂'s reaction with dangling bonds and of the H's loss, with zero-point terms, HSE06 was 0.35 eV off on average (16% of their size). That missed our marks, but beat predicting no change between like cases. The others' mean misses were: HISS 0.36 eV (17%), r²SCAN 0.39 eV (18%). At the Si and Ge of a channel, its barriers counted from H₂ in the gas were on average 0.33 eV too low (21%), and its energies to free an H atom 0.48 eV too high (18%). Some of the measured barriers count from H₂ dissolved in the oxide, which could move that first error by 0.1 eV (6%) either way. Those are all in Si, SiGe, SiC or SiO₂, and no other material's, passivant's or step's energy was checked."}, {"for": ["75%: a dangling bond on Ge, backed by two Ge and one Si, with Si₀.₂₅Ge₀.₇₅"], "about": "Plane-wave PAW DFT, with waves that fade out about a cutoff of 510 eV and end at 561, the one k-point (¼, ¼, ¼) and 0.01 eV of Gaussian smearing. A learned potential proposed each route, and r²SCAN and HSE06 each relaxed its ends and its elastic band, unless a member's note says otherwise. The other hybrids are single points on HSE06's path, and the other functionals on r²SCAN's. Each member has its own lowest route, so the partner atoms can differ, as well as what the series changes. A route has a start and an end. Each is this route's own local minimum, with the reactants or the products side by side, and their lowest form can lie well under it. A site alone was relaxed once from the clean stack's structure, with no search for lower forms. Against 10 measured activation energies of H₂'s reaction with dangling bonds and of the H's loss, with zero-point terms, HSE06 was 0.35 eV off on average (16% of their size). That missed our marks, but beat predicting no change between like cases. The others' mean misses were: HISS 0.36 eV (17%), r²SCAN 0.39 eV (18%). At the Si and Ge of a channel, its barriers counted from H₂ in the gas were on average 0.33 eV too low (21%), and its energies to free an H atom 0.48 eV too high (18%). Some of the measured barriers count from H₂ dissolved in the oxide, which could move that first error by 0.1 eV (6%) either way. Those are all in Si, SiGe, SiC or SiO₂, and no other material's, passivant's or step's energy was checked. On SiO₂ on relaxed Si₀.₂₅Ge₀.₇₅(001): The alloy's order has two planes of pure Ge and two of half Ge in turn, which a trend with depth will follow."}], "members": [{"member": "50%: a dangling bond on Ge, backed by two Si and one Ge, with Si₀.₅Ge₀.₅", "note": "In HSE06 and r²SCAN the H that is given off ends bonded to Si7, and not as a free atom."}, {"member": "75%: a dangling bond on Ge, backed by two Ge and one Si, with Si₀.₂₅Ge₀.₇₅", "note": "In HSE06 and r²SCAN the H that is given off ends bonded to Si15, and not as a free atom. In HSE06 the program warned that an end may lie above its minimum, which would make the barrier from it too low. In HSE06 the path passes a well of at least 0.73 eV, so it is more than one step, and only one of its tops was climbed. In HSE06 the path dips at least 0.73 eV under its start on that side of the top, so the barrier from that dip is higher. In r²SCAN the path from the start has to climb at least 0.61 eV out of a well past the top, which is more than its barrier. So no rate is given that way. In r²SCAN the path passes a well of at least 0.61 eV, so it is more than one step, and only one of its tops was climbed. In r²SCAN another route's start, with the reactants placed otherwise, lies 0.06 eV under this one's, so the barrier from there is that much higher.", "HISS": 1.21, "LC-ωPBE": 1.46, "r²SCAN": 0.74, "r²SCAN+rVV10": 0.45, "RPBE": 1.55}]}, {"quantity": "the reaction energy between the separated reactants and products, in eV", "methods_and_checks": [{"for": ["50%: a dangling bond on Ge, backed by two Si and one Ge, with Si₀.₅Ge₀.₅"], "about": "Plane-wave PAW DFT, with waves that fade out about a cutoff of 510 eV and end at 561, the one k-point (¼, ¼, ¼) and 0.01 eV of Gaussian smearing. A learned potential proposed each route, and r²SCAN and HSE06 each relaxed its ends and its elastic band, unless a member's note says otherwise. The other hybrids are single points on HSE06's path, and the other functionals on r²SCAN's. Each member has its own lowest route, so the partner atoms can differ, as well as what the series changes. A route has a start and an end. Each is this route's own local minimum, with the reactants or the products side by side, and their lowest form can lie well under it. A site alone was relaxed once from the clean stack's structure, with no search for lower forms. Against 10 measured activation energies of H₂'s reaction with dangling bonds and of the H's loss, with zero-point terms, HSE06 was 0.35 eV off on average (16% of their size). That missed our marks, but beat predicting no change between like cases. The others' mean misses were: HISS 0.36 eV (17%), r²SCAN 0.39 eV (18%). At the Si and Ge of a channel, its barriers counted from H₂ in the gas were on average 0.33 eV too low (21%), and its energies to free an H atom 0.48 eV too high (18%). Some of the measured barriers count from H₂ dissolved in the oxide, which could move that first error by 0.1 eV (6%) either way. Those are all in Si, SiGe, SiC or SiO₂, and no other material's, passivant's or step's energy was checked."}, {"for": ["75%: a dangling bond on Ge, backed by two Ge and one Si, with Si₀.₂₅Ge₀.₇₅"], "about": "Plane-wave PAW DFT, with waves that fade out about a cutoff of 510 eV and end at 561, the one k-point (¼, ¼, ¼) and 0.01 eV of Gaussian smearing. A learned potential proposed each route, and r²SCAN and HSE06 each relaxed its ends and its elastic band, unless a member's note says otherwise. The other hybrids are single points on HSE06's path, and the other functionals on r²SCAN's. Each member has its own lowest route, so the partner atoms can differ, as well as what the series changes. A route has a start and an end. Each is this route's own local minimum, with the reactants or the products side by side, and their lowest form can lie well under it. A site alone was relaxed once from the clean stack's structure, with no search for lower forms. Against 10 measured activation energies of H₂'s reaction with dangling bonds and of the H's loss, with zero-point terms, HSE06 was 0.35 eV off on average (16% of their size). That missed our marks, but beat predicting no change between like cases. The others' mean misses were: HISS 0.36 eV (17%), r²SCAN 0.39 eV (18%). At the Si and Ge of a channel, its barriers counted from H₂ in the gas were on average 0.33 eV too low (21%), and its energies to free an H atom 0.48 eV too high (18%). Some of the measured barriers count from H₂ dissolved in the oxide, which could move that first error by 0.1 eV (6%) either way. Those are all in Si, SiGe, SiC or SiO₂, and no other material's, passivant's or step's energy was checked. On SiO₂ on relaxed Si₀.₂₅Ge₀.₇₅(001): The alloy's order has two planes of pure Ge and two of half Ge in turn, which a trend with depth will follow."}], "members": [{"member": "50%: a dangling bond on Ge, backed by two Si and one Ge, with Si₀.₅Ge₀.₅", "note": "In HSE06 and r²SCAN the H that is given off ends bonded to Si7, and not as a free atom.", "HSE06": 1.3, "HISS": 1.2, "LC-ωPBE": 1.21, "r²SCAN": 1.17, "r²SCAN+rVV10": 0.95, "RPBE": 1.78}, {"member": "75%: a dangling bond on Ge, backed by two Ge and one Si, with Si₀.₂₅Ge₀.₇₅", "note": "In HSE06 and r²SCAN the H that is given off ends bonded to Si15, and not as a free atom. In HSE06 the program warned that an end may lie above its minimum, which would make the barrier from it too low. In HSE06 the path passes a well of at least 0.73 eV, so it is more than one step, and only one of its tops was climbed. In HSE06 the path dips at least 0.73 eV under its start on that side of the top, so the barrier from that dip is higher. In r²SCAN the path from the start has to climb at least 0.61 eV out of a well past the top, which is more than its barrier. So no rate is given that way. In r²SCAN the path passes a well of at least 0.61 eV, so it is more than one step, and only one of its tops was climbed. In r²SCAN another route's start, with the reactants placed otherwise, lies 0.06 eV under this one's, so the barrier from there is that much higher.", "HSE06": 1.28, "HISS": 1.17, "LC-ωPBE": 1.16, "r²SCAN": 1.15, "r²SCAN+rVV10": 0.93, "RPBE": 1.76}], "agreement": {"margin": 0.05, "all methods": {"on_each_member's_sign": {"agree": 2, "disagree": 0}, "on_each_pair's_order": {"agree": 0, "disagree": 0, "too_close_to_tell": 1}}, "HISS against HSE06": {"on_each_member's_sign": {"agree": 2, "disagree": 0}, "on_each_pair's_order": {"agree": 0, "disagree": 0, "too_close_to_tell": 1}, "mean_difference": -0.105, "mean_absolute_difference_as_percent_of_the_mean_size": 8.1, "mean_absolute_difference_in_changes_between_members_as_percent_of_their_mean_size": null}, "LC-ωPBE against HSE06": {"on_each_member's_sign": {"agree": 2, "disagree": 0}, "on_each_pair's_order": {"agree": 0, "disagree": 0, "too_close_to_tell": 1}, "mean_difference": -0.105, "mean_absolute_difference_as_percent_of_the_mean_size": 8.1, "mean_absolute_difference_in_changes_between_members_as_percent_of_their_mean_size": null}, "r²SCAN against HSE06": {"on_each_member's_sign": {"agree": 2, "disagree": 0}, "on_each_pair's_order": {"agree": 0, "disagree": 0, "too_close_to_tell": 1}, "mean_difference": -0.13, "mean_absolute_difference_as_percent_of_the_mean_size": 10.1, "mean_absolute_difference_in_changes_between_members_as_percent_of_their_mean_size": null}, "r²SCAN+rVV10 against HSE06": {"on_each_member's_sign": {"agree": 2, "disagree": 0}, "on_each_pair's_order": {"agree": 0, "disagree": 0, "too_close_to_tell": 1}, "mean_difference": -0.35, "mean_absolute_difference_as_percent_of_the_mean_size": 27.1, "mean_absolute_difference_in_changes_between_members_as_percent_of_their_mean_size": null}, "RPBE against HSE06": {"on_each_member's_sign": {"agree": 2, "disagree": 0}, "on_each_pair's_order": {"agree": 0, "disagree": 0, "too_close_to_tell": 1}, "mean_difference": 0.48, "mean_absolute_difference_as_percent_of_the_mean_size": 37.2, "mean_absolute_difference_in_changes_between_members_as_percent_of_their_mean_size": null}}}]}